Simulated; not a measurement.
{"material": "LaPb₃ on Si(111)", "family": "metallic compounds on silicon and germanium", "design": {"semiconductor": "Si", "face": "(111)", "contact": "LaPb3"}, "name": "LaPb₃ on Si(111)", "semiconductor": "Si", "semiconductor_face": "(111)", "contact": "LaPb3", "contact_structure": "relaxed from COD 1538830", "contact_space_group": "Pm-3m", "spin": "none, so any magnetic order is left out", "terminating_element": null, "segregated_element": null, "method": "Periodic cells of alternating semiconductor and contact, each with two interfaces and its own orientation of the contact, which takes the strain. The learned potential PET-MAD chose each cell's endings and arrangement. Our DFT code then relaxed all but the semiconductor's middle in r²SCAN (PAW, 480 eV). A barrier joins r²SCAN's Fermi level to the bulk's HSE06 band edges through the electrostatic potential in that middle, with spin–orbit coupling in the valence edge. It and the interface energy are means of the cell's two interfaces. The interface energy is against the bulk semiconductor and the strained contact, whose strain energy is the learned potential's, at the chemical potentials given, which are in the middle of any range that is left free, and against the pure element for any added atoms. That with no reservoir has each cell at the potentials that favour it least, of those that the two crystals allow. A relaxation has settled once its forces are under 0.12 eV/Å and the next step promises under 0.03 eV, or once they are under 0.35 eV/Å and two steps have gained under 0.03 eV.", "check_against_measurements": {"summary": "This method failed its comparison with measurements on such contacts. Against published barriers of 12 compound contacts on Si and Ge, half of them sputtered nitrides and most with one reading, it was 0.30 eV off (root mean square). The difference between two contacts was 0.36 eV off, which is worse than the 0.26 eV of predicting none, and had the right sign in only 7 of 18 pairs that differ by 0.2 eV or more. Three of the nitrides, including the worst miss, had an amorphous layer at the interface, which the calculation lacks, but it fails without them too. SiGe and interface energies are unchecked. So these values are this method's, and aren't known to be a real contact's.", "properties": {}}, "notes": ["every interface is clean and at 0 K; the search lets the outer 3 to 4 Å of each crystal mix, which for a reactive metal can take up most or all of the contact, as that may be only 11 Å thick", "the search is short and can miss the lowest arrangement, and the barriers have no image lowering or band bending", "the k-mesh is shifted to leave out the zone's centre, so states at a band's very edge aren't sampled; a negative barrier means that the Fermi level lies in the band, and its size is rough", "VASP supplied the band edges' small steps from the k-mesh to the true extrema, and the spin–orbit shift"], "electron_barrier_eV": 0.4, "hole_barrier_eV": 0.71, "hse06_band_gap_eV": 1.12, "interface_energy_J_per_m2": 0.47, "interface_energy_with_no_reservoir_J_per_m2": 1.03, "values_are": "means over the cells", "cells_without_a_result": 0, "barrier_standard_error_eV": 0.1, "barrier_standard_error_is": "from the 0.14 eV by which such a contact's cells usually scatter", "chemical_potentials_against_the_elements_eV": {"Si": 0.0, "La": -1.1, "Pb": -0.37}, "cells": [{"contact_face": "(111)", "contact_strains_percent": [-4.8, -4.8], "area_angstrom2": 38.4, "formula": "La7Pb13Si48", "electron_barrier_eV": 0.35, "hole_barrier_eV": 0.77, "interface_energy_J_per_m2": 0.41, "k_mesh": [6, 6, 1], "largest_force_eV_per_angstrom": 0.042, "relaxation_settled": true, "thickest_mixed_layer_angstrom": 0.0, "contact_atoms": 20, "contact_atoms_over_3.6_angstrom_from_the_semiconductors": 12, "structure_from_the_learned_potential": {"lattice_angstrom": [[0.0, 6.662, 0.0], [-5.77, -3.331, 0.0], [2.254, 2.965, 39.955]], "species": ["Pb", "Pb", "La", "Pb", "Pb", "Pb", "La", "La", "Si", "Si", "Si", "Si", "Si", "Si", "Si", "Si", "Si", "Si", "Si", "Si", "Si", "Si", "Si", "Si", "Si", "Si", "Si", "Si", "Si", "Si", "Si", "Si", "Si", "Si", "Si", "Si", "Si", "Si", "Si", "Si", "Si", "Si", "Si", "Si", "Si", "Si", "Si", "Si", "Si", "Si", "Si", "Si", "Si", "Si", "Si", "Si", "La", "La", "Pb", "Pb", "Pb", "Pb", "La", "Pb", "La", "Pb", "Pb", "Pb"], "cartesian_positions_angstrom": [[-5.295, 1.404, -17.131], [-2.353, -0.195, -16.842], [-2.495, 3.149, -17.182], [-5.383, -1.847, -16.852], [-1.321, 4.721, -14.197], [-4.319, 3.078, -14.165], [-4.22, -0.248, -13.929], [-1.47, 1.354, -13.434], [-1.924, 5.542, -11.477], [-3.837, 2.218, -11.472], [-5.64, -1.042, -11.279], [-5.757, -3.319, -10.64], [-1.895, 3.324, -10.633], [-3.746, 0.049, -10.546], [-0.008, 6.654, -8.268], [-1.932, 3.326, -8.262], [-3.827, 0.01, -8.199], [-3.852, 4.432, -7.469], [-0.009, 4.441, -7.468], [-1.906, 1.117, -7.455], [-1.923, 1.11, -5.104], [-3.846, -2.221, -5.104], [0.0, 4.442, -5.104], [0.0, 2.221, -4.318], [-1.923, -1.11, -4.318], [-3.846, 2.221, -4.318], [0.0, 2.221, -1.963], [-1.923, -1.11, -1.963], [-3.846, 2.221, -1.963], [-3.846, 0.0, -1.178], [0.0, 6.662, -1.178], [-1.923, 3.331, -1.178], [-3.846, 0.0, 1.178], [0.0, 6.662, 1.178], [-1.923, 3.331, 1.178], [-1.923, 1.11, 1.963], [-3.846, -2.221, 1.963], [0.0, 4.442, 1.963], [-1.923, 1.11, 4.318], [-3.846, -2.221, 4.318], [0.0, 4.442, 4.318], [0.0, 2.221, 5.104], [-1.923, -1.11, 5.104], [-3.846, 2.221, 5.104], [-5.776, -1.099, 7.455], [-3.851, 2.202, 7.47], [-1.934, 5.535, 7.469], [-5.776, -3.316, 8.203], [-1.934, 3.311, 8.265], [-3.851, -0.02, 8.271], [-0.012, 0.099, 10.554], [-1.924, 3.338, 10.636], [-3.872, 0.005, 10.645], [-0.015, 4.574, 11.278], [-1.94, 1.1, 11.473], [-3.855, 4.424, 11.483], [-0.031, 2.724, 13.432], [-5.787, 2.874, 13.926], [-2.954, 1.106, 14.164], [-2.875, 4.528, 14.186], [-4.934, -2.154, 16.868], [-5.001, 1.06, 16.834], [-2.124, 2.755, 17.18], [-2.008, -0.549, 17.12], [-4.055, -0.541, 19.972], [-1.14, 4.425, 19.967], [-4.01, 2.767, 20.002], [-1.128, 1.084, 19.96]]}, "structure_relaxed_in_r2scan": {"lattice_angstrom": [[0.0, 6.662, 0.0], [-5.77, -3.331, 0.0], [2.389, 2.864, 40.421]], "species": ["Pb", "Pb", "La", "Pb", "Pb", "Pb", "La", "La", "Si", "Si", "Si", "Si", "Si", "Si", "Si", "Si", "Si", "Si", "Si", "Si", "Si", "Si", "Si", "Si", "Si", "Si", "Si", "Si", "Si", "Si", "Si", "Si", "Si", "Si", "Si", "Si", "Si", "Si", "Si", "Si", "Si", "Si", "Si", "Si", "Si", "Si", "Si", "Si", "Si", "Si", "Si", "Si", "Si", "Si", "Si", "Si", "La", "La", "Pb", "Pb", "Pb", "Pb", "La", "Pb", "La", "Pb", "Pb", "Pb"], "cartesian_positions_angstrom": [[-5.717, 1.296, -17.404], [-2.745, -0.348, -17.16], [-2.845, 2.984, -17.301], [-5.793, -2.084, -17.196], [-1.787, 4.662, -14.132], [-4.637, 2.908, -14.234], [-4.769, -0.406, -14.589], [-1.799, 1.202, -13.398], [-1.926, 5.489, -11.389], [-3.885, 2.256, -11.441], [-5.692, -1.056, -11.467], [-5.774, -3.293, -10.617], [-1.897, 3.288, -10.598], [-3.812, 0.031, -10.604], [-0.016, 6.666, -8.253], [-1.931, 3.315, -8.241], [-3.843, 0.007, -8.238], [-3.85, 4.438, -7.47], [-0.005, 4.439, -7.468], [-1.924, 1.104, -7.448], [-1.923, 1.11, -5.104], [-3.846, -2.221, -5.104], [0.0, 4.442, -5.104], [0.0, 2.221, -4.318], [-1.923, -1.11, -4.318], [-3.846, 2.221, -4.318], [0.0, 2.221, -1.963], [-1.923, -1.11, -1.963], [-3.846, 2.221, -1.963], [-3.846, 0.0, -1.178], [0.0, 6.662, -1.178], [-1.923, 3.331, -1.178], [-3.846, 0.0, 1.178], [0.0, 6.662, 1.178], [-1.923, 3.331, 1.178], [-1.923, 1.11, 1.963], [-3.846, -2.221, 1.963], [0.0, 4.442, 1.963], [-1.923, 1.11, 4.318], [-3.846, -2.221, 4.318], [0.0, 4.442, 4.318], [0.0, 2.221, 5.104], [-1.923, -1.11, 5.104], [-3.846, 2.221, 5.104], [-5.768, -1.103, 7.451], [-3.842, 2.224, 7.468], [-1.922, 5.554, 7.471], [-5.762, -3.316, 8.234], [-1.908, 3.326, 8.258], [-3.848, -0.002, 8.25], [-0.017, 0.078, 10.595], [-1.911, 3.355, 10.62], [-3.893, 0.028, 10.609], [-0.008, 4.56, 11.429], [-1.977, 1.095, 11.447], [-3.825, 4.446, 11.416], [-0.072, 2.469, 13.409], [-5.967, 2.534, 14.455], [-2.998, 0.953, 14.218], [-3.024, 4.211, 14.197], [-5.035, -2.363, 17.139], [-5.063, 0.787, 17.047], [-2.191, 2.583, 17.346], [-2.151, -0.732, 17.358], [-4.209, -0.64, 20.19], [-1.388, 4.236, 20.239], [-4.302, 2.662, 20.146], [-1.311, 0.933, 20.266]]}}, {"contact_face": "(110)", "contact_strains_percent": [3.7, -4.8], "area_angstrom2": 102.5, "formula": "La18Pb36Si128", "electron_barrier_eV": 0.45, "hole_barrier_eV": 0.66, "interface_energy_J_per_m2": 0.53, "k_mesh": [4, 2, 1], "largest_force_eV_per_angstrom": 0.112, "relaxation_settled": true, "thickest_mixed_layer_angstrom": 0.0, "contact_atoms": 54, "contact_atoms_over_3.6_angstrom_from_the_semiconductors": 40, "structure_from_the_learned_potential": {"lattice_angstrom": [[0.0, 6.662, 0.0], [-15.386, 0.0, 0.0], [-5.24, 2.04, 41.455]], "species": ["Pb", "Pb", "Pb", "Pb", "Pb", "Pb", "Pb", "La", "Pb", "La", "La", "La", "La", "Si", "Si", "Si", "Si", "Si", "Si", "Si", "Si", "Si", "Si", "Si", "Si", "Si", "Si", "Si", "Si", "Si", "Si", "Si", "Si", "Si", "Si", "Si", "Si", "Si", "Si", "Si", "Si", "Si", "Si", "Si", "Si", "Si", "Si", "Si", "Si", "Si", "Si", "Si", "Si", "Si", "Si", "Si", "Si", "Si", "Si", "Si", "Si", "Si", "Si", "Si", "Si", "Si", "Si", "Si", "Si", "Si", "Si", "Si", "Si", "Si", "Si", "Si", "Si", "Si", "Si", "Si", "Si", "Si", "Si", "Si", "Si", "Si", "Si", "Si", "Si", "Si", "Si", "Si", "Si", "Si", "Si", "Si", "Si", "Si", "Si", "Si", "Si", "Si", "Si", "Si", "Si", "Si", "Si", "Si", "Si", "Si", "Si", "Si", "Si", "Si", "Si", "Si", "Si", "Si", "Si", "Si", "Si", "Si", "Si", "Si", "Si", "Si", "Si", "Si", "Si", "Si", "Si", "Si", "Si", "Si", "Si", "Si", "Si", "Si", "Si", "Si", "Si", "La", "La", "La", "La", "Pb", "Pb", "Pb", "Pb", "Pb", "Pb", "Pb", "La", "La", "La", "Pb", "Pb", "Pb", "Pb", "Pb", "Pb", "Pb", "Pb", "Pb", "La", "La", "La", "Pb", "Pb", "Pb", "Pb", "Pb", "Pb", "Pb", "Pb", "Pb", "La", "La", "La", "Pb", "Pb", "Pb"], "cartesian_positions_angstrom": [[-4.862, 2.387, -15.99], [-10.294, 5.428, -16.055], [-10.535, 2.326, -15.908], [-15.114, 1.899, -15.836], [-4.965, 5.462, -15.645], [-15.073, 5.431, -15.608], [-2.251, -0.043, -14.034], [-2.078, 3.304, -13.857], [-8.616, 0.988, -14.002], [-7.897, 4.383, -13.793], [-13.163, 3.501, -13.759], [-11.814, 0.176, -13.597], [-5.539, 1.002, -13.159], [-15.321, 2.264, -11.639], [-9.698, 5.554, -11.542], [-13.48, 5.538, -11.445], [-11.554, 2.229, -11.43], [-1.908, 5.608, -11.452], [-5.796, 5.422, -11.409], [-7.739, 2.207, -11.397], [-3.712, 2.27, -11.356], [-15.364, 0.074, -10.682], [-7.736, 6.604, -10.652], [-1.785, 3.377, -10.613], [-9.654, 3.358, -10.621], [-3.85, 6.647, -10.603], [-13.471, 3.337, -10.57], [-11.568, 6.661, -10.552], [-5.738, 3.249, -10.565], [-15.388, 0.029, -8.301], [-9.602, 3.337, -8.255], [-7.693, 6.647, -8.271], [-1.891, 3.356, -8.249], [-3.85, 6.661, -8.246], [-13.465, 3.344, -8.226], [-11.534, 6.672, -8.215], [-5.767, 3.298, -8.212], [-1.918, 1.122, -7.475], [-9.599, 1.115, -7.466], [-3.84, 4.437, -7.47], [-11.526, 4.441, -7.462], [-15.374, 4.481, -7.459], [-13.473, 1.118, -7.462], [-7.685, 4.438, -7.461], [-5.777, 1.082, -7.456], [-5.77, 1.11, -5.104], [-7.693, 4.442, -5.104], [-1.923, 1.11, -5.104], [-3.846, 4.442, -5.104], [-13.462, 1.11, -5.104], [0.0, 4.442, -5.104], [-9.616, 1.11, -5.104], [-11.539, 4.442, -5.104], [-3.846, 2.221, -4.318], [-5.77, 5.552, -4.318], [0.0, 2.221, -4.318], [-1.923, 5.552, -4.318], [-11.539, 2.221, -4.318], [-13.462, 5.552, -4.318], [-7.693, 2.221, -4.318], [-9.616, 5.552, -4.318], [-3.846, 2.221, -1.963], [-5.77, 5.552, -1.963], [0.0, 2.221, -1.963], [-1.923, 5.552, -1.963], [-11.539, 2.221, -1.963], [-13.462, 5.552, -1.963], [-7.693, 2.221, -1.963], [-9.616, 5.552, -1.963], [-1.923, 3.331, -1.178], [-3.846, 0.0, -1.178], [-13.462, 3.331, -1.178], [0.0, 6.662, -1.178], [-9.616, 3.331, -1.178], [-11.539, 6.662, -1.178], [-5.77, 3.331, -1.178], [-7.693, 6.662, -1.178], [-1.923, 3.331, 1.178], [-3.846, 6.662, 1.178], [-13.462, 3.331, 1.178], [0.0, 6.662, 1.178], [-9.616, 3.331, 1.178], [-11.539, 6.662, 1.178], [-5.77, 3.331, 1.178], [-7.693, 6.662, 1.178], [0.0, 4.442, 1.963], [-1.923, 1.11, 1.963], [-11.539, 4.442, 1.963], [-13.462, 1.11, 1.963], [-7.693, 4.442, 1.963], [-9.616, 1.11, 1.963], [-3.846, 4.442, 1.963], [-5.77, 1.11, 1.963], [0.0, 4.442, 4.318], [-1.923, 1.11, 4.318], [-11.539, 4.442, 4.318], [-13.462, 1.11, 4.318], [-7.693, 4.442, 4.318], [-9.616, 1.11, 4.318], [-3.846, 4.442, 4.318], [-5.77, 1.11, 4.318], [-13.462, 5.552, 5.104], [0.0, 2.221, 5.104], [-9.616, 5.552, 5.104], [-11.539, 2.221, 5.104], [-5.77, 5.552, 5.104], [-7.693, 2.221, 5.104], [-1.923, 5.552, 5.104], [-3.846, 2.221, 5.104], [-11.571, 2.232, 7.44], [-9.623, 5.555, 7.459], [-7.69, 2.202, 7.452], [-5.744, 5.525, 7.461], [-13.488, 5.563, 7.458], [-1.937, 5.552, 7.468], [-3.829, 2.205, 7.475], [-0.02, 2.233, 7.484], [-9.634, 3.314, 8.172], [-11.561, 0.018, 8.195], [-7.667, 6.634, 8.225], [-5.761, 3.295, 8.236], [-0.026, 0.004, 8.247], [-13.477, 3.35, 8.248], [-3.846, 6.65, 8.291], [-1.934, 3.356, 8.303], [-9.617, 3.292, 10.5], [-11.568, 0.097, 10.54], [-7.601, 6.637, 10.582], [-5.773, 3.242, 10.59], [-0.086, 0.016, 10.611], [-13.458, 3.394, 10.624], [-3.855, 0.001, 10.674], [-1.956, 3.398, 10.702], [-7.699, 4.359, 11.3], [-11.463, 4.547, 11.28], [-9.542, 1.06, 11.327], [-13.557, 1.14, 11.38], [-1.951, 1.199, 11.495], [-3.976, 4.416, 11.517], [-15.365, 4.476, 11.512], [-5.746, 1.095, 11.604], [-11.459, 2.314, 13.052], [-2.031, 5.686, 13.405], [-13.158, 5.664, 13.572], [-7.951, 6.465, 13.71], [-7.847, 3.156, 13.761], [-4.933, 4.366, 14.485], [-4.988, 0.998, 14.567], [-15.273, 0.909, 15.256], [-15.3, 3.988, 15.394], [-10.421, 4.323, 15.478], [-10.454, 0.746, 15.7], [-2.68, 2.538, 16.753], [-7.644, 2.594, 16.99], [-12.848, 2.509, 17.268], [-2.586, 5.876, 16.826], [-7.596, 5.93, 17.029], [-13.016, 5.837, 17.118], [-0.092, 4.154, 18.735], [-5.107, 4.222, 18.542], [-10.223, 4.226, 18.73], [-0.104, 0.839, 18.663], [-5.12, 0.872, 18.582], [-10.223, 0.904, 18.89], [-2.605, 5.83, 20.32], [-7.694, 5.866, 20.476], [-12.804, 5.888, 20.589], [-2.626, 2.508, 20.26], [-7.663, 2.539, 20.43], [-12.825, 2.56, 20.655], [0.004, 0.892, 22.143], [-5.144, 0.843, 22.043], [-10.23, 0.876, 22.439], [-0.022, 4.234, 22.239], [-5.167, 4.175, 22.083], [-10.177, 4.218, 22.252], [-2.626, 2.476, 23.649], [-7.561, 2.427, 23.959], [-12.787, 2.726, 24.089], [-2.813, 5.828, 23.824], [-7.486, 5.79, 24.024], [-12.839, 6.014, 24.122]]}, "structure_relaxed_in_r2scan": {"lattice_angstrom": [[0.0, 6.662, 0.0], [-15.386, 0.0, 0.0], [-5.239, 2.105, 41.583]], "species": ["Pb", "Pb", "Pb", "Pb", "Pb", "Pb", "Pb", "La", "Pb", "La", "La", "La", "La", "Si", "Si", "Si", "Si", "Si", "Si", "Si", "Si", "Si", "Si", "Si", "Si", "Si", "Si", "Si", "Si", "Si", "Si", "Si", "Si", "Si", "Si", "Si", "Si", "Si", "Si", "Si", "Si", "Si", "Si", "Si", "Si", "Si", "Si", "Si", "Si", "Si", "Si", "Si", "Si", "Si", "Si", "Si", "Si", "Si", "Si", "Si", "Si", "Si", "Si", "Si", "Si", "Si", "Si", "Si", "Si", "Si", "Si", "Si", "Si", "Si", "Si", "Si", "Si", "Si", "Si", "Si", "Si", "Si", "Si", "Si", "Si", "Si", "Si", "Si", "Si", "Si", "Si", "Si", "Si", "Si", "Si", "Si", "Si", "Si", "Si", "Si", "Si", "Si", "Si", "Si", "Si", "Si", "Si", "Si", "Si", "Si", "Si", "Si", "Si", "Si", "Si", "Si", "Si", "Si", "Si", "Si", "Si", "Si", "Si", "Si", "Si", "Si", "Si", "Si", "Si", "Si", "Si", "Si", "Si", "Si", "Si", "Si", "Si", "Si", "Si", "Si", "Si", "La", "La", "La", "La", "Pb", "Pb", "Pb", "Pb", "Pb", "Pb", "Pb", "La", "La", "La", "Pb", "Pb", "Pb", "Pb", "Pb", "Pb", "Pb", "Pb", "Pb", "La", "La", "La", "Pb", "Pb", "Pb", "Pb", "Pb", "Pb", "Pb", "Pb", "Pb", "La", "La", "La", "Pb", "Pb", "Pb"], "cartesian_positions_angstrom": [[-4.859, 2.413, -15.993], [-10.37, 5.379, -16.059], [-10.514, 2.258, -15.981], [-15.164, 1.946, -15.789], [-4.889, 5.51, -15.744], [-15.157, 5.442, -15.599], [-2.16, 0.12, -13.964], [-2.171, 3.404, -13.89], [-8.572, 0.969, -14.061], [-7.949, 4.355, -13.823], [-13.038, 3.546, -13.875], [-11.794, 0.199, -13.552], [-5.52, 0.952, -13.196], [-15.321, 2.265, -11.658], [-9.709, 5.531, -11.515], [-13.477, 5.525, -11.436], [-11.559, 2.25, -11.386], [-1.92, 5.598, -11.42], [-5.813, 5.4, -11.418], [-7.73, 2.186, -11.391], [-3.73, 2.26, -11.352], [-15.364, 0.069, -10.695], [-7.744, 6.586, -10.628], [-1.785, 3.352, -10.606], [-9.649, 3.348, -10.589], [-3.867, 6.627, -10.59], [-13.495, 3.334, -10.561], [-11.578, 6.656, -10.529], [-5.744, 3.242, -10.55], [-15.391, 0.027, -8.312], [-9.601, 3.324, -8.235], [-7.7, 6.654, -8.26], [-1.896, 3.352, -8.244], [-3.859, 6.664, -8.242], [-13.468, 3.339, -8.219], [-11.54, 6.671, -8.198], [-5.773, 3.31, -8.205], [-1.921, 1.115, -7.479], [-9.605, 1.108, -7.454], [-3.839, 4.437, -7.469], [-11.531, 4.434, -7.46], [-15.377, 4.479, -7.463], [-13.482, 1.112, -7.46], [-7.691, 4.44, -7.455], [-5.782, 1.09, -7.453], [-5.77, 1.11, -5.104], [-7.693, 4.442, -5.104], [-1.923, 1.11, -5.104], [-3.846, 4.442, -5.104], [-13.462, 1.11, -5.104], [0.0, 4.442, -5.104], [-9.616, 1.11, -5.104], [-11.539, 4.442, -5.104], [-3.846, 2.221, -4.318], [-5.77, 5.552, -4.318], [0.0, 2.221, -4.318], [-1.923, 5.552, -4.318], [-11.539, 2.221, -4.318], [-13.462, 5.552, -4.318], [-7.693, 2.221, -4.318], [-9.616, 5.552, -4.318], [-3.846, 2.221, -1.963], [-5.77, 5.552, -1.963], [0.0, 2.221, -1.963], [-1.923, 5.552, -1.963], [-11.539, 2.221, -1.963], [-13.462, 5.552, -1.963], [-7.693, 2.221, -1.963], [-9.616, 5.552, -1.963], [-1.923, 3.331, -1.178], [-3.846, 0.0, -1.178], [-13.462, 3.331, -1.178], [0.0, 6.662, -1.178], [-9.616, 3.331, -1.178], [-11.539, 6.662, -1.178], [-5.77, 3.331, -1.178], [-7.693, 6.662, -1.178], [-1.923, 3.331, 1.178], [-3.846, 6.662, 1.178], [-13.462, 3.331, 1.178], [0.0, 6.662, 1.178], [-9.616, 3.331, 1.178], [-11.539, 6.662, 1.178], [-5.77, 3.331, 1.178], [-7.693, 6.662, 1.178], [0.0, 4.442, 1.963], [-1.923, 1.11, 1.963], [-11.539, 4.442, 1.963], [-13.462, 1.11, 1.963], [-7.693, 4.442, 1.963], [-9.616, 1.11, 1.963], [-3.846, 4.442, 1.963], [-5.77, 1.11, 1.963], [0.0, 4.442, 4.318], [-1.923, 1.11, 4.318], [-11.539, 4.442, 4.318], [-13.462, 1.11, 4.318], [-7.693, 4.442, 4.318], [-9.616, 1.11, 4.318], [-3.846, 4.442, 4.318], [-5.77, 1.11, 4.318], [-13.462, 5.552, 5.104], [0.0, 2.221, 5.104], [-9.616, 5.552, 5.104], [-11.539, 2.221, 5.104], [-5.77, 5.552, 5.104], [-7.693, 2.221, 5.104], [-1.923, 5.552, 5.104], [-3.846, 2.221, 5.104], [-11.568, 2.225, 7.434], [-9.618, 5.55, 7.456], [-7.682, 2.208, 7.454], [-5.743, 5.533, 7.466], [-13.491, 5.551, 7.454], [-1.936, 5.55, 7.469], [-3.827, 2.207, 7.478], [-0.029, 2.227, 7.474], [-9.633, 3.309, 8.173], [-11.56, 0.003, 8.177], [-7.671, 6.637, 8.22], [-5.754, 3.304, 8.243], [-0.021, 0.002, 8.246], [-13.485, 3.328, 8.234], [-3.842, 6.653, 8.297], [-1.931, 3.351, 8.314], [-9.618, 3.319, 10.495], [-11.562, 0.102, 10.507], [-7.592, 6.662, 10.576], [-5.768, 3.266, 10.595], [-0.085, 0.015, 10.6], [-13.472, 3.373, 10.59], [-3.835, 0.019, 10.67], [-1.934, 3.392, 10.704], [-7.701, 4.379, 11.29], [-11.504, 4.551, 11.266], [-9.547, 1.072, 11.334], [-13.55, 1.12, 11.4], [-1.932, 1.205, 11.534], [-3.952, 4.427, 11.5], [-15.337, 4.483, 11.528], [-5.728, 1.115, 11.587], [-11.479, 2.328, 13.045], [-2.051, 5.656, 13.408], [-13.053, 5.688, 13.71], [-7.875, 6.446, 13.735], [-7.767, 3.083, 13.714], [-4.976, 4.337, 14.654], [-4.906, 1.004, 14.563], [-15.323, 0.861, 15.302], [-15.27, 3.934, 15.285], [-10.355, 4.276, 15.492], [-10.414, 0.752, 15.644], [-2.633, 2.601, 16.819], [-7.658, 2.594, 17.002], [-12.831, 2.485, 17.228], [-2.576, 5.925, 16.881], [-7.566, 5.92, 17.104], [-12.967, 5.824, 17.208], [-0.098, 4.191, 18.71], [-5.103, 4.221, 18.636], [-10.218, 4.224, 18.803], [-0.109, 0.835, 18.698], [-5.096, 0.87, 18.625], [-10.188, 0.899, 18.846], [-2.592, 5.874, 20.437], [-7.743, 5.877, 20.563], [-12.843, 5.893, 20.623], [-2.606, 2.537, 20.38], [-7.618, 2.545, 20.452], [-12.751, 2.566, 20.668], [0.01, 0.916, 22.286], [-5.143, 0.892, 22.121], [-10.288, 0.931, 22.409], [-0.034, 4.198, 22.264], [-5.163, 4.212, 22.155], [-10.213, 4.23, 22.365], [-2.704, 2.479, 23.836], [-7.557, 2.472, 23.967], [-12.776, 2.726, 24.237], [-2.808, 5.834, 23.886], [-7.497, 5.841, 24.067], [-12.776, 6.029, 24.135]]}}], "notes_on_the_results": {"notes": ["the search could add or remove atoms at the chemical potentials given, as if from a reservoir, and the interface energy includes what that gained; had the two crystals been their only source, with pure elements left over, the same cells would give 1.03 J/m², or less if those elements reacted in turn"]}, "run_times": ["structure search with the learned potential PET-MAD, 2 runs (68 to 182 atoms): 318 to 673 s each on 16 vCPUs (AMD EPYC).", "r²SCAN relaxation in our DFT code, 2 runs (68 to 182 atoms): 132 to 319 s each on 16 vCPUs (AMD EPYC, Intel Xeon).", "r²SCAN single point in our DFT code (68 atoms): 155 s on 16 vCPUs (AMD EPYC).", "r²SCAN single point in our DFT code (182 atoms): 130 s on 16 vCPUs (AMD EPYC)."]}